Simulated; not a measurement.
{"formula": "CaPdAu11", "space_group": "C2/m", "property": "optical response and colour of a metal", "method": {"name": "r²SCAN", "program": "dft", "known_error": "In our tests on 21 metals, its reflectance near 633 nm missed the measured one by 4 percentage points in the median, but by 19 to 28 in copper, TiN and AuAl₂, and in an earlier test by 38 in VN."}, "notes": ["The spectrum is that of independent particles, without local fields or spin–orbit coupling. The free electrons' damping isn't calculated, but taken as 0.1 eV. The transitions between bands are smeared by 0.1 eV, and their lifetimes, which would smooth peaks and dips, are left out.", "A reflectance is a flat surface's at normal incidence, and the colour is that of its mirror reflection in daylight. They and ε are means over polarisations. The film is free-standing and has that mean ε, and the sunlight is AM1.5G. The sphere is far smaller than the wavelength, and a value for a range is a mean over photon energy.", "r²SCAN puts the filled d bands of Au too high, so any transitions from them begin too low, in a true metal by some tenths of an eV.", "The lowest plasmon is taken as the first energy at which ε₁ rises through zero with an ε₂ under 2, or under 5 if that zero is sharp."], "values": {"unscreened_plasma_energy_of_free_electrons_eV": 5.37, "least_unscreened_plasma_energy_over_polarisations_eV": 4.27, "polarisation_of_plasmon_and_onset": "in the direction in which the crystal conducts best", "lowest_plasmon_eV": null, "interband_onset_eV": null, "reflectance_percent": {"450 nm": 49, "550 nm": 55, "633 nm": 64, "650 nm": 66}, "permittivity_at_633_nm": {"ε1": -8.3, "ε2": 12}, "interband_ε2": {"0.5 eV": 60, "0.75 eV": 48, "1 eV": 41, "1.25 eV": 25, "1.5 eV": 17, "2 eV": 12, "3 eV": 9.9, "5 eV": 5.3}, "plasmonic_quality_−ε1/ε2_at_633_nm": 0.68, "colour_CIELAB": {"L*": 80, "a*": 4, "b*": 7, "C*": 8}, "sunlight_absorbed_by_an_opaque_piece_percent": 33, "daylight_through_a_10_nm_film_percent": 35, "width_of_hyperbolic_range_eV": 0.0, "absorption_of_a_small_sphere_in_water_um2_per_um3": {"400 to 700 nm": 24, "700 to 1350 nm": 4.3}, "mean_interband_ε2_from_800_to_2500_nm": 37}, "structure": {"cell": {"a": 5.689, "b": 13.261, "c": 7.07, "beta": 112.57}, "sites": [["Ca", "2a", 0, 0, 0], ["Pd", "2c", 0, 0, 0.5], ["Au", "2d", 0, 0.5, 0.5], ["Au", "4e", 0.25, 0.25, 0], ["Au", "8j", 0.1115, 0.3926, 0.2172], ["Au", "8j", 0.16, 0.1702, 0.3479]], "relaxed_in": "r²SCAN", "starting_structure": "a calculated one from the Alexandria database"}, "ground_state": {"method": "r²SCAN", "program": "dft", "energy_above_hull_meV_per_atom": 28, "magnetic_order": "none"}, "notes_on_the_results": {"notes": ["The free electrons' plasma energy is 5.37 eV (5.9 nearly perpendicular to the ab plane, 5.8 along b and 4.3 at 7° from a). The plasmon is given for light polarised in the direction in which the crystal conducts best. That polarisation's ε₁ first rises through zero at 6.49 eV, but with an ε₂ of 3.3 that is too damped to count as a plasmon. With such a loss a zero counts only if its width is under a fifth of its energy, and this one's width is 5.76 eV. That polarisation has no plasmon up to 24 eV.", "For light polarised in the direction in which the crystal conducts best, the ε₂ of the transitions between bands is already over 1 at 0.3 eV, the lowest energy that is looked at, so no onset is given.", "At 633 nm, depending on the polarisation, the reflectance runs from 60 to 66%, a contrast of 6 points.", "The absorption of a small sphere of it in water has no strong, clear peak between 0.5 and 5 eV, but rises to 88 μm² per μm³ by 5 eV. The sphere's plasmon needs ε₁ near −3.5 and a small ε₂.", "From 6.49 eV to 6.62 eV, ε₁ is negative for one polarisation and positive for another. But to count as hyperbolic it has to be larger in size than ε₂ in both, and no such range is 0.05 eV wide. Within that stretch it comes nearest at 6.56 eV, where ε is −0.08 + 3.2i along b and 0.10 + 3.2i at 7° from c."]}, "run_times": {"this_property": ["r²SCAN single point with independent-particle optics (13 atoms, 288 k-points, 203 bands, k·p interpolation between the k-points): 2.1 min on 16 vCPUs (Intel Xeon)."]}}